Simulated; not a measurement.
{"formula": "Ba2ZnSi2O7", "space_group": "C2/c", "property": "lattice thermal conductivity", "of": {"temperature_K": 300}, "method": {"name": "the phonons' Boltzmann equation with three-phonon, four-phonon and isotope scattering, and wave-like tunnelling between branches, on forces from r²SCAN", "program": "The DFT code, phono3py 4.13 and FourPhonon 1.3, with our own scripts for the force constants", "known_error": "In our test of r²SCAN near 300 K on 44 crystals that are bonded in three dimensions, it lay typically 13% above single crystals' measured values and 50% above polycrystals', and one in ten was off by a factor of 2."}, "notes": ["The conductivity is a mean over directions, for the perfect lattice as it is at 0 K, whether or not that survives to this temperature.", "The force constants were fitted to the forces in 70 randomly displaced supercells, with Born charges found by perturbation theory with r²SCAN.", "The strongest bonds set the cubic forces' share, which says little of a loosely held atom.", "The carriers' medians are weighted by the heat that each mode carries, and that of the free path needn't be the product of the other two. These medians follow whichever modes still carry the heat, so more scattering can raise them.", "Branches are counted from the lowest at each wavevector.", "The phonons' mesh has 250 wavevectors, and a listed mode's share of the heat is that of all its equivalent wavevectors together. The modes nearest Γ also stand for the longer waves that the mesh misses, so their shares, and those of the lowest frequencies, depend on the mesh.", "Tunnelling between branches is in the conductivity, and is left out of the shares of the heat and of the medians.", "The grains' walls are taken to scatter every phonon. The values by axis within one grain have the bulk crystal's tunnelling.", "An element's sites are numbered in the order in which the structure lists them.", "Wavevectors q are in the reciprocal axes of the conventional cell.", "The remaining notes are on the crystal's structure and ground state.", "The gap in r²SCAN is typically 20 to 30% too narrow, by our tests."], "values": {"conductivity_W_per_m_K": 3.2, "conductivity_by_axis_W_per_m_K": {"a": 3.5, "b": 2.8, "c": 3.6}, "principal_conductivities_W_per_m_K": [2.8, 3.0, 3.8], "isotopically_pure_conductivity_W_per_m_K": 3.2, "conductivity_in_100_nm_grains_W_per_m_K": 2.3, "conductivity_by_axis_within_one_100_nm_grain_W_per_m_K": {"a": 2.6, "b": 1.7, "c": 2.7}, "frequency_below_which_heat_is_carried_in_100_nm_grains_cm-1": {"50%": 57, "90%": 211}, "percent_of_heat_by_the_lowest_three_branches_in_100_nm_grains": 67, "lattice_thermal_diffusivity_mm2_per_s": 1.6, "isochoric_heat_capacity_MJ_per_m3_K": 2.01, "heat_carriers": {"median_free_path_nm": 37, "median_speed_km_per_s": 2.6, "median_lifetime_ps": 12, "percent_of_heat_capacity_that_carries_half_the_heat": 0.63}, "frequency_below_which_heat_is_carried_cm-1": {"50%": 48, "90%": 147}, "percent_of_heat_by_frequency_cm-1": {"0 to 50": 52, "50 to 100": 30, "100 to 150": 8, "150 to 200": 2, "200 to 250": 2, "250 to 300": 1, "over 300": 5}, "percent_of_heat_by_branch": {"1": 23, "2": 30, "3": 24, "4": 2, "5": 1, "6": 1, "7 to 72": 19}, "modes_that_carry_the_most_heat": [{"branch": 3, "at": "q = (0, 1/5, 0)", "equivalent_wavevectors": 2, "frequency_cm-1": 32, "speed_km_per_s": 5.1, "lifetime_ps": 59, "percent_of_heat": 6.8}, {"branch": 2, "at": "q = (0, 1/5, 1/5)", "equivalent_wavevectors": 4, "frequency_cm-1": 31, "speed_km_per_s": 2.8, "lifetime_ps": 38, "percent_of_heat": 3.1}, {"branch": 2, "at": "q = (1/5, 0, 0)", "equivalent_wavevectors": 2, "frequency_cm-1": 25, "speed_km_per_s": 2.8, "lifetime_ps": 56, "percent_of_heat": 2.9}, {"branch": 2, "at": "q = (1/5, 1/5, 0)", "equivalent_wavevectors": 4, "frequency_cm-1": 31, "speed_km_per_s": 2.8, "lifetime_ps": 32, "percent_of_heat": 2.5}, {"branch": 3, "at": "q = (1/5, 0, 0)", "equivalent_wavevectors": 2, "frequency_cm-1": 44, "speed_km_per_s": 4.8, "lifetime_ps": 16, "percent_of_heat": 2.4}, {"branch": 3, "at": "q = (1/5, 0, −1/5)", "equivalent_wavevectors": 2, "frequency_cm-1": 55, "speed_km_per_s": 4.8, "lifetime_ps": 16, "percent_of_heat": 2.3}, {"branch": 3, "at": "q = (0, 0, 1/5)", "equivalent_wavevectors": 2, "frequency_cm-1": 46, "speed_km_per_s": 4.9, "lifetime_ps": 15, "percent_of_heat": 2.3}, {"branch": 2, "at": "q = (1/5, 1/5, −1/5)", "equivalent_wavevectors": 4, "frequency_cm-1": 36, "speed_km_per_s": 2.9, "lifetime_ps": 25, "percent_of_heat": 2.2}], "heat_capacity_weighted_anharmonic_linewidth_percent_of_frequency": 2.5, "cubic_forces_at_classical_thermal_displacements_percent_of_harmonic": 15, "four_phonon_percent_of_heat_carrying_phonons_scattering": 7, "tunnelling_percent_of_conductivity": 10}, "structure": {"cell": {"a": 8.44, "b": 10.74, "c": 8.448, "beta": 111.07}, "sites": [["Ba", "8f", 0.2263, 0.0424, 0.4738], ["Zn", "4e", 0, 0.7416, 0.25], ["Si", "8f", 0.1141, 0.2816, 0.1371], ["O", "4e", 0, 0.3333, 0.25], ["O", "8f", 0.0286, 0.3525, 0.9555], ["O", "8f", 0.1093, 0.1323, 0.1322], ["O", "8f", 0.199, 0.1573, 0.7649]], "relaxed_in": "r²SCAN", "starting_structure": "a measured one from the Crystallography Open Database"}, "ground_state": {"method": "r²SCAN", "program": "dft", "energy_above_hull_meV_per_atom": 0, "magnetic_order": "none"}, "notes_on_the_results": {"notes": ["The direction of the lowest principal value lies along b.", "The conductivity would be 7% higher without four-phonon scattering, and unchanged in the relaxation-time approximation.", "Our own correction for the longest sound waves, which phono3py's mesh samples poorly, gives 16% of the conductivity.", "Tunnelling isn't calculated again for the mean values without four-phonon scattering, with one isotope of each element and in grains, but is held at 0.31 W/(m K).", "By the fitted force constants, the lowest optical mode at Γ is 71 cm⁻¹, with 45% of its kinetic energy on O (23% on O1 and 12% on O4), 26% on Zn and 18% on Ba; and the lowest mode of the waves that double the cell, at q = (0, 0, 1/2), is 51 cm⁻¹, moving the atoms mostly along a, with 65% of its kinetic energy on Ba and 18% on O.", "A separate calculation of its harmonic spectrum, by frozen waves, found no imaginary mode at its own wavevectors."]}, "run_times": {"this_property": ["Drawing of randomly displaced supercells: 3 s on 4 vCPUs (AMD EPYC).", "r²SCAN single point, 74 runs: from 7 s (96 atoms, 2 k-points) to 33 s (120 atoms, 4 k-points) on 16 vCPUs, summing to 17 min.", "r²SCAN DFPT permittivity and Born charges with their ground state (24 atoms, 30 k-points, further k-points of its own for the field's response): 23 s on 16 vCPUs (AMD EPYC).", "phono3py and FourPhonon, phonon Boltzmann transport with three-phonon scattering and randomly sampled four-phonon processes, after a fit of force constants to given forces (24 atoms, 250 three-phonon q-points): 6.9 min on 16 vCPUs (AMD EPYC).", "Together these used 6.6 vCPU-hours."]}}